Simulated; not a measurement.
{"formula": "C10H10Br2Cu2N2", "space_group": "P-1", "property": "spin–orbit splittings at the band edges", "method": {"name": "r²SCAN with spin–orbit coupling", "program": "dft", "known_error": "In our tests on 11 semiconductors with no atom heavier than tellurium, r²SCAN's split-off energies were typically 5% under the measured ones (in Carrier and Wei, arXiv:cond-mat/0403409), while its gaps are usually too narrow, and its spin splittings have had only one test against measurement (Sakano et al., arXiv:1205.3005)."}, "notes": ["The bands, and so the gap, were made self-consistent with spin–orbit coupling, with no atom moved.", "The crystal has an inversion, which with time reversal keeps every level twofold, so no band's spins are split.", "Coordinates of k are in the reciprocal axes of the conventional cell.", "The remaining notes are on the crystal's structure and ground state.", "r²SCAN binds monovalent Cu in halides too weakly against divalent Cu and the metal, by 0.3 to 0.5 eV for each Cu atom in our tests against measurement. So it makes the real CuCl, CuBr and CuI unstable, and halides with less Cu too stable.", "r²SCAN+rVV10 puts Cu's and Ag's filled d levels too high, so such a compound's gap is typically 0.6 to 1.1 eV too narrow, and can close."], "values": {"r²SCAN_gap_without_the_coupling_eV": 0.97, "r²SCAN_gap_with_the_coupling_eV": 0.96, "valence_top_at": "near k = (0, 0.33, −0.5)", "conduction_bottom_at": "zone-boundary point k = (0.5, 0, −0.5)", "valence_spin_splitting_meV": 0, "valence_spin_splitting_coefficient_α_eV_Å": 0, "conduction_spin_splitting_meV": 0, "conduction_spin_splitting_coefficient_α_eV_Å": 0}, "structure": {"cell": {"a": 7.953, "b": 8.91, "c": 9.222, "alpha": 118.73, "beta": 94.11, "gamma": 101.59}, "sites": [["N", "2i", 0.22, 0.0985, 0.3853], ["N", "2i", 0.2149, 0.0666, 0.6752], ["H", "2i", 0.0243, 0.3962, 0.5564], ["H", "2i", 0.02, 0.3722, 0.8021], ["H", "2i", 0.1694, 0.3819, 0.4158], ["H", "2i", 0.1491, 0.3202, 0.9278], ["H", "2i", 0.2477, 0.5036, 0.6382], ["H", "2i", 0.2448, 0.477, 0.8698], ["H", "2i", 0.3338, 0.8553, 0.1448], ["H", "2i", 0.3086, 0.7908, 0.6493], ["H", "2i", 0.4198, 0.6062, 0.1519], ["H", "2i", 0.4051, 0.5722, 0.4013], ["Cu", "2i", 0.1898, 0.1039, 0.1759], ["Cu", "2i", 0.2183, 0.0438, 0.8733], ["C", "2i", 0.1553, 0.3845, 0.5334], ["C", "2i", 0.1471, 0.3509, 0.8268], ["C", "2i", 0.1873, 0.2228, 0.5266], ["C", "2i", 0.184, 0.2067, 0.6727], ["C", "2i", 0.266, 0.96, 0.3899], ["C", "2i", 0.2613, 0.9428, 0.5347], ["C", "2i", 0.3241, 0.8369, 0.2522], ["C", "2i", 0.3102, 0.8004, 0.5363], ["C", "2i", 0.3727, 0.6996, 0.2572], ["C", "2i", 0.3648, 0.6806, 0.3995], ["Br", "2i", 0.064, 0.7937, 0.8921], ["Br", "2i", 0.449, 0.2459, 0.1146]], "relaxed_in": "r²SCAN+rVV10", "starting_structure": "a measured one from the Crystallography Open Database"}, "ground_state": {"method": "r²SCAN+rVV10", "program": "dft", "energy_above_hull_meV_per_atom": 198, "magnetic_order": "none"}, "notes_on_the_results": {"notes": ["Without the coupling, neither edge is a threefold level that lies clear of the other bands, so no split-off energy is given.", "The remaining notes are on the crystal's structure and ground state.", "Its volume ends 5% smaller than in the measured structure from which it began. The calculation leaves out thermal and zero-point expansion."]}, "run_times": {"this_property": ["r²SCAN single point, 2 runs (52 atoms): 9 s (3×3×3 k-mesh) and 23 s (80 k-points) on 16 vCPUs (AMD EPYC).", "r²SCAN single point with band energies, 2 runs (52 atoms, 48 k-points): 29 s (bands at 53 k-points) and 38 s (bands at 156 k-points) on 16 vCPUs (AMD EPYC).", "r²SCAN+SOC single point with band energies (52 atoms, 36 k-points, with a search for the band edges over many further k-points): 35 s on 16 vCPUs (AMD EPYC).", "Together these used 36 vCPU-minutes."]}}